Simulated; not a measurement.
{"formula": "CaLaPuN3", "space_group": "P2_1/m", "property": "orbital make-up of the electronic states", "method": {"name": "r²SCAN, with Löwdin's projections of the states", "program": "our DFT code", "known_error": "In our tests on 61 crystals, our DFT code and VASP agreed within 0.05 eV on a centre and 1 point on a share nine times in ten, but another choice of orbitals often changes a share by 10 to 60% of itself, and typically moves a centre by 0.1 eV, or by 0.3 for an early metal's d and 0.7 for a metal's p."}, "notes": ["Our DFT code projects the states on free atoms' orbitals, made orthogonal by Löwdin's method, and our own script averages over energy, so counts and shares are approximate.", "A shell's centre is the mean energy of the middle 80% of its filled states, over all its element's atoms, and its marks are the means around their 10% and 90% points. Its count includes its share of the bonds, so a formally empty shell has one too.", "What a shell has below the lowest energy that is counted, as in the 2s bands of N, O and F, is left out, so its count can be short.", "Energies are from the valence-band top, and states are counted down to −12 eV. A shell may have gaps between its marks, so its centre is a mean and needn't be a level. Weight in a distant band can pull a mark far out, and the centre too.", "In reality the 5f states of Pu are much changed by spin–orbit coupling and by correlation, which are left out, so their figures are only a rough guide.", "The shares of the highest filled and the lowest empty state are means over any states that are degenerate with them. Those within 0.3 eV can differ, since a flatter band nearby can outweigh that state.", "The rest of the states lies in shells that aren't named, such as most elements' outer s, or in no orbital, as between the atoms. Most metals' empty p shells aren't projected on, so their neighbours' counts and shares take in part of that weight.", "The empty d shell of Ca is projected on for the shares, and not for the counts.", "The d shells of Ca, La and Pu are wide enough to take in part of the neighbours' states, so their weight in the filled states can be too high.", "The f shell of La is empty in the free atom, so its count is mixed in from other states, and its weight in the filled states depends much on the projection.", "The remaining notes are on the crystal's structure and ground state.", "A partly filled 5f shell has several states in r²SCAN, and a calculation can end in one that is up to 0.1 eV per atom above the lowest, with another gap and another ranking of the magnetic orders.", "r²SCAN puts the filled 5f levels of plutonium too high and the empty ones too low, so the real gap may be much wider than r²SCAN's.", "With spin–orbit coupling a gap in r²SCAN is usually too narrow, so it needn't be nearer the real one than the gap without.", "r²SCAN can choose the wrong magnetic order, or give one to a crystal that really has none."], "caution": "The crystal's structure or ground state is in some doubt; see the notes after the results.", "structure": {"cell": {"a": 6.182, "b": 3.601, "c": 8.811, "beta": 90.06}, "sites": [["Ca", "2e", 0.0846, 0.25, 0.3366], ["La", "2e", 0.408, 0.25, 0.6632], ["Pu", "2e", 0.7527, 0.25, 0.9967], ["N", "2e", 0.0814, 0.25, 0.8652], ["N", "2e", 0.4157, 0.25, 0.1341], ["N", "2e", 0.7398, 0.25, 0.4987]], "relaxed_in": "r²SCAN", "starting_structure": "a calculated one from the Alexandria database"}, "values": {"filled_shells": {"La 5d": {"electrons_per_atom": 1.5, "centre_eV": -2.28, "lower_mark_eV": -5.4, "upper_mark_eV": -1.2}, "La 4f": {"electrons_per_atom": 0.2, "centre_eV": -1.78, "lower_mark_eV": -5.3, "upper_mark_eV": -0.9}, "Pu 6d": {"electrons_per_atom": 1.7, "centre_eV": -2.8, "lower_mark_eV": -3.9, "upper_mark_eV": -1.2}, "Pu 5f": {"electrons_per_atom": 5.0, "centre_eV": -1.18, "lower_mark_eV": -2.6, "upper_mark_eV": -0.4}, "N 2p": {"electrons_per_atom": 4.1, "centre_eV": -2.16, "lower_mark_eV": -3.4, "upper_mark_eV": -1.1}}, "shares_within_0.3_eV_of_the_valence_band_top_percent": {"Pu 5f": 67, "N 2p": 21, "La 5d": 4, "Ca 3d": 3, "Pu 6d": 2, "La 4f": 1, "the rest": 3}, "shares_within_0.3_eV_of_the_conduction_band_bottom_percent": {"Pu 5f": 75, "N 2p": 7, "La 5d": 7, "Pu 6d": 4, "Ca 3d": 4, "La 4f": 1, "the rest": 2}, "shares_of_the_highest_filled_state_percent": {"Pu 5f": 75, "N 2p": 20, "La 4f": 1, "the rest": 2}, "shares_of_the_lowest_empty_state_percent": {"La 5d": 38, "Ca 3d": 25, "Pu 6d": 17, "Pu 5f": 11, "N 2p": 6, "the rest": 2}, "other_spins_edge_below_the_valence_band_top_eV": 0.96, "other_spins_edge_above_the_conduction_band_bottom_eV": 0.25, "top_and_bottom_have_opposite_spins": false}, "ground_state": {"method": "r²SCAN", "program": "our DFT code", "energy_above_hull_meV_per_atom": 26, "magnetic_order": "ferromagnetic", "kind_of_order_is_decided_in_this_method": false}, "notes_on_the_results": {"notes": ["The remaining notes are on the crystal's structure and ground state.", "The ground state's moments on plutonium are the spins alone, without the orbital moments that spin–orbit coupling brings. The real moments on plutonium, and their order, may be quite different, or they may vanish.", "The magnetic order is undecided, since the lowest states are too close to rank with confidence.", "The gap depends on the order: in r²SCAN and on the same k-points, another state, with opposed spins and no net moment, has a gap that is 0.20 eV wider."]}, "run_times": {"this_property": ["Our DFT code, r²SCAN single point with density of states, 2 runs (12 atoms, 160 k-points, 945-point k-mesh for the density of states, spin-polarised): 61 to 85 s each on 16 vCPUs (Intel Xeon).", "Of these, the runs added for the analysis of the shells (methods run: r²SCAN) used 23 vCPU-minutes.", "Of these, the runs added for the analysis of the band edges (methods run: r²SCAN) used 16 vCPU-minutes.", "A calculation may also rest on runs that weren't added for it."]}}